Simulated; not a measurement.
{"material": "amorphous SiO₂/largely crystalline HfO₂ with an oxide layer of 50% Sn and 50% Ti, at 10.9×10¹⁴ cations/cm²", "family": "thinner and thicker dipole layers between amorphous silica and largely crystalline hafnia", "design": {"dopant": "Ti", "codopant": "Sn", "share": 50, "cations": 12}, "added_cations_1e14_per_cm2": {"Sn": 5.44, "Ti": 5.44}, "method": "Learned potentials made this structure. NEP89 quenched the two films, and PET-MAD relaxed them, and then, with every mass set to 25 u, melted the middle of the stack at 5000 K, held it at 3200 K for 4.5 ps, cooled it to 1400 K in 9 ps and then to 100 K, and relaxed it. r²SCAN at 500 eV (PAW, Γ point, dipole correction) then relaxed it for up to 12 steps, towards 0.12 eV/Å. Atoms tagged 0 stayed where the potentials put them, and those tagged 2 moved as one body. The undoped stacks' and crystalline oxides' values were calculated beforehand in the DFT code, with the same PAW files. A threshold shift is the vacuum step of a blank, which is the same stack with a layer of HfO₂, less this stack's. The blank's layer has as many cations as this one. What HSE06 adds to the blank is taken from a blank with eight. No cell was tested for whether bonds still join the silica to the hafnia.", "check_against_measurements": "At this dose the method failed its check. With La, Al and Y, mean shifts from the blank were 0.37 V off, where predicting no shift gives 0.29, though the three came out in the measured order. From the stack with no layer, which wasn't the check's zero, they were 0.20 V off. The measured values were interpolated or scaled from other doses, and the other elements and quantities are unchecked at this one. No measured shift was compared for Sn. Measured with Ti alone, in other stacks: about +0.25 V for 1 nm of its oxide (Maeng et al., Applied Physics Letters 96, 082905, 2010).", "limits": "There is no silicon channel, gate metal or fixed charge, and the layer was put at the interface by hand. The potentials have no explicit long-range electrostatics. PET-MAD's energies favour large dipoles more than r²SCAN's do, so it probably exaggerates differences between layers. The slab's free faces can set its gap. The melt's height is fixed by an assumed volume for each oxide, which the added thickness mostly repeats.", "note": "This is one small glass. Its step scatters from glass to glass by 0.6 to 1.2 V, depending on the layer, so only the mean of many is a prediction. A state's shares are as the DFT code divides it among the atoms, and another division would give other shares.", "zero_of_the_shifts": "The blank only adds HfO₂ to HfO₂, which should shift nothing, yet its vacuum step lies 0.41 ± 0.05 V from that of the stack with no layer, for an unknown cause. So the zero of these shifts is unsure by about that much, and those from the blank were mostly more negative than the measured ones. This layer's mean shift is negative from the blank and positive from the stack with no layer, so the calculation doesn't show which way it moves a threshold.", "threshold_shift_of_all_cells_V": {"mean": -0.137, "standard_error": 0.065, "cells": 120, "mean_from_the_stack_with_no_layer": 0.294}, "r2SCAN": {"vacuum_step_hafnia_less_silica_eV": -0.742, "slab_gap_eV": 2.95, "highest_filled_state_shares": {"O": 0.95, "Si": 0.0, "Hf": 0.05, "Sn": 0.0, "Ti": 0.0}, "lowest_empty_state_shares": {"O": 0.52, "Si": 0.02, "Hf": 0.05, "Sn": 0.31, "Ti": 0.11}, "threshold_shift_V": -1.118, "largest_force_left_eV_per_angstrom": 0.088, "dopants": {"Sn": {"effective_coordination_number": 4.6, "oxygen_bond_angstrom": 2.009, "share_of_its_oxygens_on_Si": 0.29, "share_of_its_oxygens_on_Hf": 0.42}, "Ti": {"effective_coordination_number": 4.21, "oxygen_bond_angstrom": 1.854, "share_of_its_oxygens_on_Si": 0.14, "share_of_its_oxygens_on_Hf": 0.45}}, "Si_O_Si_bridges": 42, "oxygens_on_one_Si": 12, "O_O_bonds": 0}, "structure_from_the_learned_potentials": {"cell_angstrom": [10.5, 10.5, 30.0], "elements": "O Si O O O O Si O O O Si O O Si O O Si Si Si O O Si O O O Si Si O Si O O O Si O O Si Si O O Si O Si O Si O O O O Si Si O O Si O O Si O O Si O O O O O O O Si O O O Si O O O Hf O O O O O Hf O O Hf O O Hf O O O Hf O O O Hf O O O Hf O Hf O O O O O O O O O O O Hf O O Hf Hf Hf O O Hf O O Hf Hf Hf Hf Hf Hf Hf O O O Hf Hf Hf O O O O O O Hf O O Sn Sn Sn O O O O O O O O O O O O O O Sn Sn O Ti Ti O Ti Ti O O O O O Ti O O Ti Sn", "tags": "010010001011001101110100101100110100100110001000000100100001011101101111112212221112112212212112212111222112122222112122222121222111111121111212111111111111111111111111111111111111", "positions_angstrom": [[7.891, 5.193, 6.167], [9.176, 1.613, 10.571], [6.822, 0.282, 7.897], [1.609, 0.13, 7.848], [2.536, 3.752, 11.559], [0.536, 1.276, 5.726], [8.693, 3.921, 6.832], [8.406, 7.182, 7.869], [3.03, 9.31, 11.572], [0.491, 7.145, 7.761], [8.877, 4.826, 9.926], [7.916, 2.0, 9.652], [2.058, 3.404, 5.218], [9.74, 7.282, 8.807], [9.753, 6.213, 9.964], [7.093, 8.975, 9.755], [4.563, 2.6, 8.106], [5.798, 4.654, 14.006], [5.797, 5.388, 10.962], [7.396, 5.206, 10.489], [5.439, 8.671, 7.601], [9.98, 2.254, 13.405], [3.94, 5.146, 5.079], [1.858, 6.798, 5.488], [3.641, 2.616, 9.404], [4.308, 0.776, 5.777], [3.217, 9.834, 10.029], [2.345, 5.794, 9.543], [6.03, 9.64, 8.751], [7.02, 7.79, 5.694], [2.207, 0.653, 9.928], [4.312, 1.741, 11.805], [7.302, 1.797, 8.163], [9.673, 8.656, 9.67], [4.41, 7.724, 5.333], [0.564, 7.515, 6.165], [8.436, 9.097, 10.631], [9.622, 7.086, 5.537], [4.414, 2.258, 5.029], [3.844, 3.027, 10.952], [8.864, 0.106, 11.097], [1.221, 1.483, 8.65], [6.127, 2.892, 8.204], [3.434, 6.524, 5.815], [5.748, 5.577, 12.605], [3.928, 3.719, 7.152], [5.436, 10.142, 5.42], [4.317, 1.161, 7.369], [8.194, 6.815, 6.288], [3.628, 3.622, 5.563], [8.135, 2.38, 6.879], [5.16, 3.94, 10.791], [0.884, 2.815, 6.147], [3.536, 6.479, 7.425], [10.38, 1.667, 9.496], [1.424, 10.497, 6.226], [8.848, 4.271, 8.392], [2.868, 0.084, 5.489], [5.616, 8.594, 5.984], [10.095, 4.076, 10.746], [0.703, 9.109, 5.907], [8.151, 8.543, 12.118], [1.304, 6.776, 12.125], [4.794, 10.204, 9.656], [10.112, 3.799, 6.058], [3.384, 7.692, 13.96], [3.506, 6.796, 9.048], [1.507, 2.741, 7.663], [3.06, 8.371, 9.22], [5.685, 8.01, 15.67], [4.999, 1.569, 13.274], [4.911, 6.423, 9.98], [1.274, 8.958, 18.983], [3.182, 9.162, 16.828], [10.074, 0.584, 23.442], [8.327, 9.968, 23.155], [10.218, 1.346, 18.451], [6.575, 9.646, 24.967], [8.325, 7.244, 22.963], [8.322, 1.995, 22.956], [10.09, 5.093, 19.216], [3.281, 3.301, 20.774], [8.357, 6.27, 19.325], [4.824, 8.498, 24.544], [10.125, 6.156, 21.232], [3.153, 4.161, 18.074], [1.323, 8.5, 24.548], [1.323, 4.722, 23.158], [0.86, 7.614, 16.529], [4.823, 9.969, 23.152], [8.323, 3.246, 24.542], [6.501, 10.007, 17.514], [8.324, 4.719, 23.155], [1.014, 3.854, 19.982], [8.414, 7.535, 20.897], [3.075, 1.953, 24.911], [3.078, 7.204, 24.92], [9.813, 4.724, 17.305], [6.574, 5.833, 23.446], [3.038, 0.854, 21.396], [10.022, 9.981, 19.153], [8.348, 9.074, 14.918], [4.822, 4.721, 23.156], [6.57, 7.205, 24.915], [6.573, 1.954, 24.909], [3.476, 6.63, 16.997], [6.342, 3.241, 20.756], [4.82, 7.246, 22.96], [3.227, 8.457, 20.74], [4.822, 1.995, 22.955], [10.07, 1.952, 24.914], [1.323, 9.97, 23.155], [3.073, 0.584, 23.44], [1.32, 7.248, 22.965], [1.472, 6.355, 19.136], [8.15, 2.13, 20.793], [8.325, 8.498, 24.546], [6.777, 4.904, 19.532], [3.072, 9.646, 24.968], [1.32, 1.997, 22.958], [4.822, 3.246, 24.541], [10.075, 9.644, 24.971], [10.071, 7.202, 24.924], [1.42, 7.626, 20.86], [10.073, 5.836, 23.449], [1.487, 1.978, 20.592], [1.322, 3.248, 24.544], [6.576, 0.582, 23.44], [3.072, 5.836, 23.448], [6.465, 9.894, 19.712], [10.152, 8.733, 20.94], [2.917, 6.029, 21.333], [6.544, 0.754, 21.361], [9.051, 4.969, 15.469], [4.821, 7.279, 20.804], [4.744, 1.957, 20.907], [6.573, 4.394, 24.969], [6.679, 6.011, 21.29], [6.545, 8.535, 21.216], [10.066, 1.078, 21.041], [7.233, 4.806, 14.72], [10.073, 4.393, 24.971], [3.538, 0.474, 17.755], [3.072, 4.394, 24.971], [9.775, 9.664, 17.076], [4.718, 4.875, 17.106], [1.27, 5.168, 11.026], [6.597, 1.613, 17.393], [1.293, 9.514, 13.779], [8.25, 8.954, 19.301], [6.316, 5.952, 17.674], [5.432, 8.212, 18.986], [8.645, 3.798, 19.862], [3.752, 0.932, 14.14], [2.246, 1.32, 18.9], [9.128, 2.315, 12.021], [4.721, 1.575, 16.692], [1.299, 1.078, 15.85], [4.698, 5.523, 19.651], [5.496, 3.059, 13.72], [6.267, 0.546, 13.236], [8.443, 7.182, 16.796], [9.877, 1.076, 16.496], [7.979, 10.12, 13.366], [9.819, 6.565, 14.682], [2.007, 7.729, 17.753], [1.934, 0.693, 14.187], [4.856, 0.676, 19.297], [2.861, 4.787, 19.756], [9.584, 8.052, 15.752], [1.032, 1.859, 13.122], [4.679, 5.13, 15.115], [7.623, 1.134, 19.145], [8.17, 2.072, 16.305], [6.079, 3.504, 18.006], [2.175, 8.25, 12.769], [9.341, 0.934, 14.176], [9.886, 3.546, 14.336], [3.964, 7.818, 15.663], [6.704, 7.944, 17.378]]}, "structure_after_r2SCAN": {"cell_angstrom": [10.5, 10.5, 30.0], "elements": "O Si O O O O Si O O O Si O O Si O O Si Si Si O O Si O O O Si Si O Si O O O Si O O Si Si O O Si O Si O Si O O O O Si Si O O Si O O Si O O Si O O O O O O O Si O O O Si O O O Hf O O O O O Hf O O Hf O O Hf O O O Hf O O O Hf O O O Hf O Hf O O O O O O O O O O O Hf O O Hf Hf Hf O O Hf O O Hf Hf Hf Hf Hf Hf Hf O O O Hf Hf Hf O O O O O O Hf O O Sn Sn Sn O O O O O O O O O O O O O O Sn Sn O Ti Ti O Ti Ti O O O O O Ti O O Ti Sn", "tags": "010010001011001101110100101100110100100110001000000100100001011101101111112212221112112212212112212111222112122222112122222121222111111121111212111111111111111111111111111111111111", "positions_angstrom": [[7.891, 5.193, 6.167], [9.163, 1.565, 10.543], [6.822, 0.282, 7.897], [1.609, 0.13, 7.848], [2.64, 3.743, 11.607], [0.536, 1.276, 5.726], [8.693, 3.921, 6.832], [8.406, 7.182, 7.869], [3.043, 9.342, 11.597], [0.491, 7.145, 7.761], [8.929, 4.822, 9.919], [7.904, 1.983, 9.646], [2.058, 3.404, 5.218], [9.74, 7.282, 8.807], [9.758, 6.226, 9.97], [7.088, 8.951, 9.736], [4.563, 2.6, 8.106], [5.893, 4.567, 13.915], [5.846, 5.347, 10.915], [7.444, 5.176, 10.474], [5.439, 8.671, 7.601], [10.003, 2.13, 13.319], [3.94, 5.146, 5.079], [1.858, 6.798, 5.488], [3.632, 2.615, 9.399], [4.308, 0.776, 5.777], [3.221, 9.832, 10.042], [2.385, 5.741, 9.519], [6.03, 9.64, 8.751], [7.02, 7.79, 5.694], [2.208, 0.651, 9.926], [4.398, 1.684, 11.748], [7.302, 1.797, 8.163], [9.674, 8.668, 9.639], [4.41, 7.724, 5.333], [0.564, 7.515, 6.165], [8.432, 9.067, 10.607], [9.622, 7.086, 5.537], [4.414, 2.258, 5.029], [3.912, 2.993, 10.945], [8.847, 0.071, 11.083], [1.221, 1.483, 8.65], [6.127, 2.892, 8.204], [3.434, 6.524, 5.815], [5.786, 5.518, 12.553], [3.928, 3.719, 7.152], [5.436, 10.142, 5.42], [4.317, 1.161, 7.369], [8.194, 6.815, 6.288], [3.628, 3.622, 5.563], [8.135, 2.38, 6.879], [5.231, 3.89, 10.735], [0.884, 2.815, 6.147], [3.536, 6.479, 7.425], [10.356, 1.62, 9.454], [1.424, 10.497, 6.226], [8.848, 4.271, 8.392], [2.868, 0.084, 5.489], [5.616, 8.594, 5.984], [10.183, 4.057, 10.672], [0.703, 9.109, 5.907], [8.153, 8.465, 12.07], [1.326, 6.746, 12.053], [4.794, 10.2, 9.651], [10.112, 3.799, 6.058], [3.486, 7.476, 13.81], [3.533, 6.773, 9.048], [1.507, 2.741, 7.663], [3.08, 8.343, 9.265], [5.87, 7.633, 15.457], [5.048, 1.484, 13.232], [4.946, 6.388, 9.952], [1.366, 8.505, 18.873], [3.404, 8.696, 16.645], [10.222, -0.004, 23.178], [8.474, 9.38, 22.891], [10.681, 0.93, 18.57], [6.722, 9.058, 24.703], [8.473, 6.656, 22.699], [8.47, 1.406, 22.692], [10.262, 4.608, 19.001], [3.438, 2.765, 20.481], [8.516, 5.73, 19.076], [4.971, 7.91, 24.28], [10.272, 5.586, 20.985], [3.258, 3.657, 17.787], [1.47, 7.912, 24.284], [1.47, 4.133, 22.894], [1.056, 7.339, 16.313], [4.971, 9.381, 22.888], [8.471, 2.657, 24.278], [6.736, 9.51, 17.298], [8.472, 4.131, 22.891], [1.192, 3.331, 19.712], [8.532, 6.96, 20.666], [3.222, 1.365, 24.647], [3.226, 6.616, 24.656], [10.011, 4.343, 17.076], [6.721, 5.245, 23.182], [3.19, 0.285, 21.085], [10.097, 9.493, 19.133], [8.484, 8.878, 14.836], [4.969, 4.132, 22.892], [6.718, 6.617, 24.651], [6.72, 1.365, 24.645], [3.623, 6.238, 16.962], [6.513, 2.671, 20.486], [4.967, 6.657, 22.696], [3.38, 7.891, 20.475], [4.969, 1.406, 22.691], [10.218, 1.364, 24.65], [1.471, 9.382, 22.891], [3.221, -0.004, 23.176], [1.468, 6.659, 22.701], [1.586, 5.877, 18.903], [8.301, 1.605, 20.596], [8.473, 7.909, 24.282], [6.984, 4.332, 19.287], [3.22, 9.058, 24.704], [1.468, 1.409, 22.694], [4.97, 2.657, 24.277], [10.223, 9.056, 24.707], [10.218, 6.614, 24.66], [1.557, 7.09, 20.635], [10.221, 5.247, 23.185], [1.647, 1.402, 20.177], [1.469, 2.659, 24.28], [6.723, -0.006, 23.176], [3.22, 5.247, 23.184], [6.644, 9.349, 19.48], [10.25, 8.159, 20.773], [3.104, 5.458, 21.045], [6.69, 0.204, 21.092], [9.171, 4.883, 15.347], [4.972, 6.725, 20.532], [4.862, 1.4, 20.635], [6.72, 3.805, 24.705], [6.811, 5.443, 21.022], [6.676, 7.981, 20.985], [10.196, 0.429, 20.886], [7.356, 4.66, 14.559], [10.22, 3.804, 24.707], [3.866, 0.052, 17.351], [3.219, 3.805, 24.707], [9.99, 9.414, 17.005], [4.855, 4.522, 17.061], [1.348, 5.106, 11.018], [6.862, 1.118, 17.247], [1.307, 9.325, 13.791], [8.396, 8.357, 19.068], [6.592, 5.46, 17.39], [5.615, 7.684, 18.735], [8.832, 3.242, 19.611], [3.77, 0.821, 14.027], [2.673, 0.927, 18.547], [9.143, 2.325, 11.949], [5.132, 1.06, 16.28], [1.497, 0.919, 15.736], [4.871, 4.999, 19.289], [5.496, 2.989, 13.682], [6.318, 0.466, 13.218], [8.697, 6.81, 16.549], [10.228, 0.85, 16.626], [8.008, 9.997, 13.36], [10.008, 6.417, 14.447], [2.171, 7.39, 17.581], [1.972, 0.542, 14.02], [5.175, 0.246, 18.939], [2.951, 4.244, 19.502], [9.801, 7.852, 15.551], [1.043, 1.694, 12.979], [4.797, 5.097, 15.046], [8.013, 0.495, 18.948], [8.51, 1.743, 16.37], [6.236, 3.003, 17.794], [2.241, 8.155, 12.732], [9.372, 0.789, 14.013], [9.977, 3.419, 14.242], [4.188, 7.225, 15.459], [6.917, 7.467, 17.151]]}, "run_times": ["melt and quench of 2 cells with the learned potential PET-MAD, 64 runs (180 atoms): 2,502 to 6,397 s each on 4 vCPUs (AMD EPYC, Intel Xeon).", "r²SCAN relaxation, 127 runs (180 atoms): 124 to 801 s each on 16 vCPUs (AMD EPYC, Intel Xeon).", "HSE06 single point, 4 runs (180 atoms): 538 to 1,555 s each on 16 vCPUs (AMD EPYC, Intel Xeon)."]}